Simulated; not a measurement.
{"series": "Core levels after adsorption of HNMe2 on Ru(0001)", "what_changes": "how the surface is ended", "about": "These values are gathered from the members' own records, and the series may have further members that aren't given here. A pair of members is compared in the methods that have both. The methods disagree on it if two put it in opposite orders, each by more than any stated margin, and it's otherwise too close to tell if one is within that margin. Signs are counted likewise. A percentage is null where the mean size is within the margin. Agreement between methods doesn't show that they're right.", "quantities": [{"quantity": "N 1s binding energy from the Fermi level, in eV", "methods_and_checks": ["Plane-wave PAW DFT in VASP 6.6.1, as the difference of total energies with and without a core hole, corrected on a surface for the hole's periodic images. Each functional takes the same structure, which r²SCAN+rVV10 in our DFT code relaxed, mostly from a learned potential's proposal. Each element's binding energies are tied to one measured line, so the functionals' agreement on their size shows little, and it's their changes between members that test them. The runs have a frozen core, and on our test molecules r²SCAN's 2p shifts of Al, Si, P and S were on average 6 to 7% larger than all-electron PySCF's, by up to 0.6 eV, and some metals' were off by as large a share or more. A small shift whose initial- and final-state parts nearly cancel can be off by a larger one. A member with unlike atoms of an element gives the sort that its note names. Unless the quantity names an element, that atom can be of another element from one member to the next, as the one that binds comes first. Outside metals each face has its own zero, its vacuum level, so a change of binding energy between faces includes that of their potentials, and spectra wouldn't show it as it stands. Members can differ in their site and coverage, and their own records have the known errors."], "members": [{"member": "bare Ru(0001)", "note": "1s of N in HNMe2, bonded to H and 2 C, and to Ru of the surface; its sort is unchecked against measurements", "r²SCAN": 399.89, "RPBE": 399.91, "PBEsol": 399.92}, {"member": "Ru(0001), with a quarter layer of O in hcp hollows (2×2)", "note": "1s of N in HNMe2, bonded to H and 2 C, and to Ru of the surface; its sort is unchecked against measurements", "r²SCAN": 399.75, "RPBE": 399.79, "PBEsol": 399.8}], "agreement": {"margin": 0.1, "all methods": {"on_each_member's_sign": {"agree": 2, "disagree": 0}, "on_each_pair's_order": {"agree": 1, "disagree": 0}}, "RPBE against r²SCAN": {"on_each_member's_sign": {"agree": 2, "disagree": 0}, "on_each_pair's_order": {"agree": 1, "disagree": 0}, "mean_difference": 0.03, "mean_absolute_difference_as_percent_of_the_mean_size": 0.0, "mean_absolute_difference_in_changes_between_members_as_percent_of_their_mean_size": 14.3}, "PBEsol against r²SCAN": {"on_each_member's_sign": {"agree": 2, "disagree": 0}, "on_each_pair's_order": {"agree": 1, "disagree": 0}, "mean_difference": 0.04, "mean_absolute_difference_as_percent_of_the_mean_size": 0.0, "mean_absolute_difference_in_changes_between_members_as_percent_of_their_mean_size": 14.3}}}, {"quantity": "shift from free HNMe2's N bonded to H and 2 C, in eV", "methods_and_checks": ["Plane-wave PAW DFT in VASP 6.6.1, as the difference of total energies with and without a core hole, corrected on a surface for the hole's periodic images. Each functional takes the same structure, which r²SCAN+rVV10 in our DFT code relaxed, mostly from a learned potential's proposal. Each element's binding energies are tied to one measured line, so the functionals' agreement on their size shows little, and it's their changes between members that test them. The runs have a frozen core, and on our test molecules r²SCAN's 2p shifts of Al, Si, P and S were on average 6 to 7% larger than all-electron PySCF's, by up to 0.6 eV, and some metals' were off by as large a share or more. A small shift whose initial- and final-state parts nearly cancel can be off by a larger one. A member with unlike atoms of an element gives the sort that its note names. Unless the quantity names an element, that atom can be of another element from one member to the next, as the one that binds comes first. Outside metals each face has its own zero, its vacuum level, so a change of binding energy between faces includes that of their potentials, and spectra wouldn't show it as it stands. Members can differ in their site and coverage, and their own records have the known errors."], "members": [{"member": "bare Ru(0001)", "note": "1s of N in HNMe2, bonded to H and 2 C, and to Ru of the surface; counted from free HNMe2's N bonded to H and 2 C; its sort is unchecked against measurements", "r²SCAN": 0.08, "RPBE": -0.06, "PBEsol": 0.13}, {"member": "Ru(0001), with a quarter layer of O in hcp hollows (2×2)", "note": "1s of N in HNMe2, bonded to H and 2 C, and to Ru of the surface; counted from free HNMe2's N bonded to H and 2 C; its sort is unchecked against measurements", "r²SCAN": 0.1, "RPBE": -0.03, "PBEsol": 0.14}], "agreement": {"margin": 0.1, "all methods": {"on_each_member's_sign": {"agree": 0, "disagree": 0, "too_close_to_tell": 2}, "on_each_pair's_order": {"agree": 0, "disagree": 0, "too_close_to_tell": 1}}, "RPBE against r²SCAN": {"on_each_member's_sign": {"agree": 0, "disagree": 0, "too_close_to_tell": 2}, "on_each_pair's_order": {"agree": 0, "disagree": 0, "too_close_to_tell": 1}, "mean_difference": -0.135, "mean_absolute_difference_as_percent_of_the_mean_size": null, "mean_absolute_difference_in_changes_between_members_as_percent_of_their_mean_size": null}, "PBEsol against r²SCAN": {"on_each_member's_sign": {"agree": 0, "disagree": 0, "too_close_to_tell": 2}, "on_each_pair's_order": {"agree": 0, "disagree": 0, "too_close_to_tell": 1}, "mean_difference": 0.045, "mean_absolute_difference_as_percent_of_the_mean_size": null, "mean_absolute_difference_in_changes_between_members_as_percent_of_their_mean_size": null}}}, {"quantity": "C 1s binding energy from the Fermi level, in eV", "methods_and_checks": ["Plane-wave PAW DFT in VASP 6.6.1, as the difference of total energies with and without a core hole, corrected on a surface for the hole's periodic images. Each functional takes the same structure, which r²SCAN+rVV10 in our DFT code relaxed, mostly from a learned potential's proposal. Each element's binding energies are tied to one measured line, so the functionals' agreement on their size shows little, and it's their changes between members that test them. The runs have a frozen core, and on our test molecules r²SCAN's 2p shifts of Al, Si, P and S were on average 6 to 7% larger than all-electron PySCF's, by up to 0.6 eV, and some metals' were off by as large a share or more. A small shift whose initial- and final-state parts nearly cancel can be off by a larger one. A member with unlike atoms of an element gives the sort that its note names. Unless the quantity names an element, that atom can be of another element from one member to the next, as the one that binds comes first. Outside metals each face has its own zero, its vacuum level, so a change of binding energy between faces includes that of their potentials, and spectra wouldn't show it as it stands. Members can differ in their site and coverage, and their own records have the known errors."], "members": [{"member": "bare Ru(0001)", "note": "1s of C in HNMe2, bonded to 3 H and N; its sort is unchecked against measurements", "r²SCAN": 285.58, "RPBE": 285.55, "PBEsol": 285.44}, {"member": "Ru(0001), with a quarter layer of O in hcp hollows (2×2)", "note": "1s of C in HNMe2, bonded to 3 H and N; its sort is unchecked against measurements", "r²SCAN": 285.45, "RPBE": 285.47, "PBEsol": 285.35}], "agreement": {"margin": 0.1, "all methods": {"on_each_member's_sign": {"agree": 2, "disagree": 0}, "on_each_pair's_order": {"agree": 0, "disagree": 0, "too_close_to_tell": 1}}, "RPBE against r²SCAN": {"on_each_member's_sign": {"agree": 2, "disagree": 0}, "on_each_pair's_order": {"agree": 0, "disagree": 0, "too_close_to_tell": 1}, "mean_difference": -0.005, "mean_absolute_difference_as_percent_of_the_mean_size": 0.0, "mean_absolute_difference_in_changes_between_members_as_percent_of_their_mean_size": 38.5}, "PBEsol against r²SCAN": {"on_each_member's_sign": {"agree": 2, "disagree": 0}, "on_each_pair's_order": {"agree": 0, "disagree": 0, "too_close_to_tell": 1}, "mean_difference": -0.12, "mean_absolute_difference_as_percent_of_the_mean_size": 0.0, "mean_absolute_difference_in_changes_between_members_as_percent_of_their_mean_size": 30.8}}}, {"quantity": "shift from free HNMe2's C bonded to 3 H and N, in eV", "methods_and_checks": ["Plane-wave PAW DFT in VASP 6.6.1, as the difference of total energies with and without a core hole, corrected on a surface for the hole's periodic images. Each functional takes the same structure, which r²SCAN+rVV10 in our DFT code relaxed, mostly from a learned potential's proposal. Each element's binding energies are tied to one measured line, so the functionals' agreement on their size shows little, and it's their changes between members that test them. The runs have a frozen core, and on our test molecules r²SCAN's 2p shifts of Al, Si, P and S were on average 6 to 7% larger than all-electron PySCF's, by up to 0.6 eV, and some metals' were off by as large a share or more. A small shift whose initial- and final-state parts nearly cancel can be off by a larger one. A member with unlike atoms of an element gives the sort that its note names. Unless the quantity names an element, that atom can be of another element from one member to the next, as the one that binds comes first. Outside metals each face has its own zero, its vacuum level, so a change of binding energy between faces includes that of their potentials, and spectra wouldn't show it as it stands. Members can differ in their site and coverage, and their own records have the known errors."], "members": [{"member": "bare Ru(0001)", "note": "1s of C in HNMe2, bonded to 3 H and N; counted from free HNMe2's C bonded to 3 H and N; its sort is unchecked against measurements", "r²SCAN": -0.77, "RPBE": -0.94, "PBEsol": -0.8}, {"member": "Ru(0001), with a quarter layer of O in hcp hollows (2×2)", "note": "1s of C in HNMe2, bonded to 3 H and N; counted from free HNMe2's C bonded to 3 H and N; its sort is unchecked against measurements", "r²SCAN": -0.74, "RPBE": -0.86, "PBEsol": -0.75}], "agreement": {"margin": 0.1, "all methods": {"on_each_member's_sign": {"agree": 2, "disagree": 0}, "on_each_pair's_order": {"agree": 0, "disagree": 0, "too_close_to_tell": 1}}, "RPBE against r²SCAN": {"on_each_member's_sign": {"agree": 2, "disagree": 0}, "on_each_pair's_order": {"agree": 0, "disagree": 0, "too_close_to_tell": 1}, "mean_difference": -0.145, "mean_absolute_difference_as_percent_of_the_mean_size": 19.2, "mean_absolute_difference_in_changes_between_members_as_percent_of_their_mean_size": null}, "PBEsol against r²SCAN": {"on_each_member's_sign": {"agree": 2, "disagree": 0}, "on_each_pair's_order": {"agree": 0, "disagree": 0, "too_close_to_tell": 1}, "mean_difference": -0.02, "mean_absolute_difference_as_percent_of_the_mean_size": 2.6, "mean_absolute_difference_in_changes_between_members_as_percent_of_their_mean_size": null}}}, {"quantity": "shift from the substrate's own line, of a surface atom that the species has changed, in eV", "methods_and_checks": ["Plane-wave PAW DFT in VASP 6.6.1, as the difference of total energies with and without a core hole, corrected on a surface for the hole's periodic images. Each functional takes the same structure, which r²SCAN+rVV10 in our DFT code relaxed, mostly from a learned potential's proposal. Each element's binding energies are tied to one measured line, so the functionals' agreement on their size shows little, and it's their changes between members that test them. The runs have a frozen core, and on our test molecules r²SCAN's 2p shifts of Al, Si, P and S were on average 6 to 7% larger than all-electron PySCF's, by up to 0.6 eV, and some metals' were off by as large a share or more. A small shift whose initial- and final-state parts nearly cancel can be off by a larger one. A member with unlike atoms of an element gives the sort that its note names. Unless the quantity names an element, that atom can be of another element from one member to the next, as the one that binds comes first. Outside metals each face has its own zero, its vacuum level, so a change of binding energy between faces includes that of their potentials, and spectra wouldn't show it as it stands. Members can differ in their site and coverage, and their own records have the known errors."], "members": [{"member": "bare Ru(0001)", "note": "3d5/2 of surface Ru bonded to 9 Ru, and to N of the species; its sort is unchecked against measurements", "r²SCAN": -0.16, "RPBE": -0.17, "PBEsol": -0.14}, {"member": "Ru(0001), with a quarter layer of O in hcp hollows (2×2)", "note": "3d5/2 of surface Ru bonded to 9 Ru, and to N of the species; its sort is unchecked against measurements", "r²SCAN": -0.33, "RPBE": -0.31, "PBEsol": -0.28}], "agreement": {"margin": 0.1, "all methods": {"on_each_member's_sign": {"agree": 2, "disagree": 0}, "on_each_pair's_order": {"agree": 1, "disagree": 0}}, "RPBE against r²SCAN": {"on_each_member's_sign": {"agree": 2, "disagree": 0}, "on_each_pair's_order": {"agree": 1, "disagree": 0}, "mean_difference": 0.005, "mean_absolute_difference_as_percent_of_the_mean_size": 6.1, "mean_absolute_difference_in_changes_between_members_as_percent_of_their_mean_size": 17.6}, "PBEsol against r²SCAN": {"on_each_member's_sign": {"agree": 2, "disagree": 0}, "on_each_pair's_order": {"agree": 1, "disagree": 0}, "mean_difference": 0.035, "mean_absolute_difference_as_percent_of_the_mean_size": 14.3, "mean_absolute_difference_in_changes_between_members_as_percent_of_their_mean_size": 17.6}}}]}